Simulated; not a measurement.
{"formula": "K2NaBO3", "space_group": "C2", "property": "refractive index and optical absorption", "method": {"name": "r²SCAN by independent particles, moved to HSE06's gap, without excitons, local fields, phonons or spin–orbit coupling", "program": "dft", "known_error": "In our tests on 54 crystals with direct gaps over 1.2 eV, it missed the refractive index measured below the gap by 3% on average, while Abbe numbers were about a quarter too high, and absorption near the edge was often only half the measured."}, "notes": ["The remaining notes are on the crystal's structure and ground state.", "The gap in r²SCAN is typically 20 to 30% too narrow, by our tests."], "caution": "The crystal's structure or ground state is in some doubt; see the notes after the results.", "values": {"refractive_index_at_long_wavelengths": 1.55, "electronic_permittivity": 2.4, "refractive_index_at_589_nm": 1.56, "refractive_index_at_589_nm_by_polarisation": {"at 35° from c": 1.54, "along b": 1.58, "at 24° from a": 1.58}, "birefringence_at_long_wavelengths": 0.04, "birefringence_at_589_nm": 0.044, "abbe_number": 50, "onset_of_direct_absorption_at_1_per_μm_eV": 5.63, "onset_above_band_gap_eV": 1.02, "onset_of_direct_absorption_at_10_per_μm_eV": 6.29, "direct_absorption_at_589_nm_per_μm": 0, "efficiency_of_an_ideal_solar_cell_0.5_μm_thick_by_direct_absorption_percent": 0.0}, "structure": {"cell": {"a": 9.371, "b": 6.473, "c": 7.243, "beta": 101.33}, "sites": [["K", "2a", 0, 0, 0], ["K", "2b", 0, 0.3367, 0.5], ["K", "4c", 0.1713, 0.81, 0.6399], ["Na", "4c", 0.138, 0.4866, 0.9301], ["B", "4c", 0.1955, 0.737, 0.2384], ["O", "4c", 0.0732, 0.6172, 0.2437], ["O", "4c", 0.2114, 0.9354, 0.3112], ["O", "4c", 0.196, 0.1595, 0.8494]], "relaxed_in": "r²SCAN", "starting_structure": "a calculated one from the Open Quantum Materials Database"}, "ground_state": {"method": "r²SCAN", "program": "dft", "energy_above_hull_meV_per_atom": 16, "magnetic_order": "none"}, "notes_on_the_results": {"notes": ["Every transition is moved up by 1.03 eV, which makes the least direct gap 4.74 eV, as in HSE06. The band gap in HSE06 is 4.60 eV, and without phonons nothing is absorbed between the two.", "The transition across r²SCAN's least direct gap, at Γ, is forbidden or nearly so: its Kane energy 2|p|²/m is under 0.01 eV. The first transition at that point whose mean Kane energy is 1 eV or more lies 0.88 eV higher.", "Direct absorption that is under 1 per μm, but can still matter in a thick piece, begins at the least direct gap of 4.74 eV.", "Some polarisation reaches 1 per μm at 5.58 eV, and at 5.91 eV all of them do, a spread of 0.32 eV. The first polarisation lies at 27° from a and the last at 37° from c, 89° apart.", "Up to 12 eV, the mean ε₂, smoothed by 0.1 eV, has peaks of 2.1 at 8.9 eV and 2.2 at 10.5 eV.", "The onsets share the error of HSE06's gap. In our tests on crystals other than halides to which it gave 4 to 6 eV, HSE06 missed 14 measured band gaps by 0.4 eV on average, nearly always too narrow, and 28 edges of absorption by as much, either way.", "The remaining notes are on the crystal's structure and ground state.", "The crystal's relaxation moved far from the starting structure."]}, "run_times": {"this_property": ["HSE06 single point with band energies (14 atoms, 30 k-points, bands at 4 k-points): 22 s on 16 vCPUs (Intel Xeon).", "r²SCAN single point with independent-particle optics (14 atoms, 84 k-points, 42-point k-mesh for the optics, 94 bands, k·p interpolation between the k-points): 1.9 min on 4 vCPUs (Intel Xeon).", "r²SCAN single point with independent-particle optics (14 atoms, 84 k-points, 1 k-point for the optics, 26 empty bands): 61 s on 4 vCPUs (Intel Xeon).", "Together these used 18 vCPU-minutes."]}}